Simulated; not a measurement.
{"material": "amorphous SiO₂/largely crystalline HfO₂ with an oxide layer of 75% Ce and 25% V", "family": "dipole layers between amorphous silica and largely crystalline hafnia", "design": {"dopant": "V", "codopant": "Ce", "share": 75}, "added_cations_1e14_per_cm2": {"Ce": 5.44, "V": 1.81}, "method": "Learned potentials made this structure. NEP89 quenched the two films, and PET-MAD relaxed them, and then, with every mass set to 25 u, melted the middle of the stack at 5000 K, held it at 3200 K for 4.5 ps, cooled it to 1400 K in 9 ps and then to 100 K, and relaxed it. r²SCAN at 500 eV (PAW, Γ point, dipole correction) then relaxed it for up to 12 steps, towards 0.12 eV/Å. Atoms tagged 0 stayed where the potentials put them, and those tagged 2 moved as one body. The undoped stacks' and crystalline oxides' values were calculated beforehand in the DFT code, with the same PAW files. A threshold shift is the vacuum step of a blank, which is the same stack with a layer of HfO₂, less this stack's.", "check_against_measurements": "This method missed its check: for six elements, differences between mean shifts were 0.32 V off, where 0.25 was allowed and predicting no change gives 0.44. That supports a large change's direction, and not its size. The other quantities are unchecked. No measured shift was compared for Ce. No measured shift was compared for V.", "limits": "There is no silicon channel, gate metal or fixed charge, and the layer was put at the interface by hand. The potentials have no explicit long-range electrostatics. PET-MAD's energies favour large dipoles more than r²SCAN's do, so it probably exaggerates differences between layers. The slab's free faces can set its gap. The melt's height is fixed by an assumed volume for each oxide, which the added thickness mostly repeats.", "note": "This is one small glass. Its step scatters from glass to glass by 0.6 to 1.2 V, depending on the layer, so only the mean of many is a prediction. A state's shares are as the DFT code divides it among the atoms, and another division would give other shares.", "zero_of_the_shifts": "The blank only adds HfO₂ to HfO₂, which should shift nothing, yet its vacuum step lies 0.26 ± 0.05 V from that of the stack with no layer, for an unknown cause. So the zero of these shifts is unsure by about that much, and those from the blank were mostly more negative than the measured ones.", "threshold_shift_of_all_cells_V": {"mean": -0.461, "standard_error": 0.061, "cells": 122, "mean_from_the_stack_with_no_layer": -0.198}, "r2SCAN": {"vacuum_step_hafnia_less_silica_eV": -0.036, "slab_gap_eV": 0.906, "highest_filled_state_shares": {"O": 0.95, "Si": 0.0, "Hf": 0.05, "Ce": 0.0, "V": 0.0}, "lowest_empty_state_shares": {"O": 0.04, "Si": 0.0, "Hf": 0.0, "Ce": 0.95, "V": 0.0}, "threshold_shift_V": -1.805, "largest_force_left_eV_per_angstrom": 0.519, "dopants": {"Ce": {"effective_coordination_number": 4.78, "oxygen_bond_angstrom": 2.232, "share_of_its_oxygens_on_Si": 0.32, "share_of_its_oxygens_on_Hf": 0.65}, "V": {"effective_coordination_number": 3.89, "oxygen_bond_angstrom": 1.703, "share_of_its_oxygens_on_Si": 0.0, "share_of_its_oxygens_on_Hf": 0.62}}, "Si_O_Si_bridges": 41, "oxygens_on_one_Si": 14, "O_O_bonds": 0}, "structure_from_the_learned_potentials": {"cell_angstrom": [10.5, 10.5, 30.0], "elements": "O Si O Si O O Si Si O Si O Si O O O O Si O O O O Si Si O O O Si O O O O O Si O O O O Si O O O O Si O O Si Si Si O O O Si O O Si O O O O O O Si Si O O O O O Si Si Si Si O Hf O O Hf O O O Hf Hf O O O Hf O Hf O Hf O O Hf O O O O Hf O O O O O Hf Hf O O Hf Hf O O Hf Hf O Hf O O Hf O O O O O O O O Hf O Hf O Hf O O O O O O Hf O O O Hf Hf Hf O Ce O V O Ce Ce O O O O Ce O O O O V Ce O O O O O O Ce", "tags": "0011100001111100010101111001100101010111011010111111001101100000000000111122222221121211112122221211111121212222222221211112222111221212111121111111111111111111111111111", "positions_angstrom": [[10.264, 2.8, 5.626], [2.263, 7.018, 7.17], [6.647, 6.754, 16.245], [8.792, 1.316, 14.33], [3.911, 6.78, 10.986], [3.798, 2.827, 8.415], [10.419, 5.594, 7.666], [8.931, 3.667, 6.135], [3.517, 6.931, 6.167], [6.573, 9.182, 12.053], [2.413, 1.315, 10.203], [3.238, 2.694, 9.963], [0.072, 3.309, 12.24], [7.84, 9.219, 13.052], [2.628, 7.058, 8.751], [5.298, 7.05, 7.991], [6.586, 6.3, 8.584], [8.402, 9.54, 16.552], [7.691, 7.498, 8.648], [9.168, 6.176, 10.757], [1.378, 5.684, 6.987], [1.917, 0.088, 11.1], [5.66, 1.475, 11.577], [6.763, 1.328, 10.352], [0.231, 0.201, 10.804], [4.754, 1.205, 6.474], [3.985, 2.627, 6.811], [7.071, 9.271, 10.5], [2.731, 9.24, 10.578], [5.816, 10.239, 8.445], [1.142, 0.468, 6.256], [3.735, 1.347, 14.259], [9.658, 3.0, 8.696], [5.509, 10.446, 12.163], [2.437, 2.69, 6.263], [5.6, 5.107, 12.425], [10.167, 6.987, 8.442], [0.573, 7.8, 18.101], [6.033, 2.407, 12.846], [7.994, 3.895, 12.282], [7.506, 3.908, 5.349], [9.6, 8.674, 10.189], [7.081, 0.002, 9.462], [3.308, 9.922, 7.566], [9.159, 2.614, 10.181], [5.055, 7.336, 6.404], [10.09, 10.045, 9.461], [9.053, 7.255, 9.6], [6.239, 5.878, 10.097], [8.811, 1.385, 12.659], [8.658, 0.122, 8.86], [5.419, 6.366, 11.419], [1.452, 8.335, 6.662], [1.031, 9.946, 8.663], [2.688, 7.617, 10.311], [2.377, 3.982, 10.39], [5.306, 8.948, 6.18], [1.33, 7.186, 11.068], [5.946, 7.694, 12.193], [5.923, 6.235, 5.538], [10.247, 4.506, 8.848], [1.723, 9.815, 7.241], [6.281, 4.722, 6.11], [6.855, 5.044, 7.599], [4.933, 3.802, 6.182], [8.547, 2.899, 7.518], [9.44, 5.187, 6.445], [0.447, 2.175, 8.111], [0.943, 2.064, 6.542], [4.836, 10.209, 7.139], [6.553, 3.945, 13.058], [9.108, 2.784, 11.832], [7.419, 0.93, 15.011], [2.062, 3.089, 18.107], [0.556, 6.431, 24.588], [0.55, 8.872, 24.65], [9.305, 2.484, 24.227], [2.301, 6.48, 22.629], [4.051, 6.429, 24.586], [2.302, 1.232, 22.645], [2.301, 7.726, 24.218], [4.865, 2.621, 15.522], [0.492, 1.8, 16.831], [9.302, 9.205, 22.836], [0.109, 8.126, 16.581], [5.804, 2.484, 24.227], [5.055, 0.513, 16.296], [7.036, 0.616, 17.042], [2.0, 7.121, 18.453], [6.854, 4.731, 16.731], [5.799, 6.484, 22.629], [3.186, 2.347, 16.627], [0.554, 5.067, 23.111], [2.302, 3.95, 22.83], [7.553, 8.872, 24.651], [0.553, 3.629, 24.646], [10.023, 0.223, 14.686], [9.302, 7.728, 24.22], [8.922, 0.777, 18.286], [2.889, 4.774, 18.795], [7.751, 5.284, 20.864], [8.818, 5.347, 15.832], [2.026, 1.748, 19.548], [9.322, 4.547, 19.714], [4.052, 10.319, 23.127], [6.196, 10.193, 18.578], [9.305, 6.48, 22.632], [9.153, 0.932, 20.319], [7.554, 10.32, 23.13], [5.804, 3.955, 22.832], [7.554, 1.187, 24.604], [2.303, 2.482, 24.228], [0.552, 10.319, 23.128], [9.306, 3.95, 22.828], [7.556, 5.066, 23.109], [0.556, 1.185, 24.604], [4.051, 8.871, 24.648], [5.773, 9.356, 20.223], [4.054, 1.185, 24.603], [8.367, 4.102, 17.968], [3.38, 3.804, 14.299], [9.344, 2.72, 14.887], [9.043, 2.811, 20.421], [5.804, 9.209, 22.84], [7.556, 3.629, 24.642], [5.803, 1.236, 22.645], [5.802, 7.727, 24.218], [1.724, 0.071, 12.706], [9.869, 3.733, 16.525], [7.168, 7.84, 20.498], [4.052, 5.066, 23.111], [2.301, 9.205, 22.837], [4.053, 5.438, 21.024], [9.303, 1.231, 22.646], [2.027, 10.251, 16.014], [7.551, 6.432, 24.582], [0.538, 5.142, 20.871], [2.189, 10.411, 20.078], [0.298, 10.431, 20.971], [2.967, 6.337, 15.518], [4.052, 3.628, 24.644], [10.3, 10.337, 16.888], [2.216, 6.116, 20.35], [5.903, 6.174, 20.398], [6.479, 4.029, 14.67], [4.152, 6.368, 17.419], [4.0, 10.147, 20.972], [3.631, 10.032, 16.744], [7.639, 10.33, 20.972], [0.727, 5.145, 11.309], [9.437, 7.899, 20.759], [1.428, 5.542, 13.353], [0.61, 9.415, 18.608], [4.153, 8.488, 16.515], [9.96, 7.691, 13.889], [8.485, 7.509, 15.625], [0.978, 7.82, 20.769], [3.28, 10.094, 18.397], [4.504, 2.366, 10.913], [6.024, 5.497, 18.53], [2.284, 5.039, 14.711], [10.052, 9.236, 12.748], [6.474, 2.585, 16.908], [9.825, 6.932, 18.786], [4.738, 7.679, 19.614], [4.771, 4.543, 16.5], [0.308, 4.018, 18.355], [1.232, 4.196, 15.859], [1.87, 1.622, 14.672]]}, "structure_after_r2SCAN": {"cell_angstrom": [10.5, 10.5, 30.0], "elements": "O Si O Si O O Si Si O Si O Si O O O O Si O O O O Si Si O O O Si O O O O O Si O O O O Si O O O O Si O O Si Si Si O O O Si O O Si O O O O O O Si Si O O O O O Si Si Si Si O Hf O O Hf O O O Hf Hf O O O Hf O Hf O Hf O O Hf O O O O Hf O O O O O Hf Hf O O Hf Hf O O Hf Hf O Hf O O Hf O O O O O O O O Hf O Hf O Hf O O O O O O Hf O O O Hf Hf Hf O Ce O V O Ce Ce O O O O Ce O O O O V Ce O O O O O O Ce", "tags": "0011100001111100010101111001100101010111011010111111001101100000000000111122222221121211112122221211111121212222222221211112222111221212111121111111111111111111111111111", "positions_angstrom": [[10.264, 2.8, 5.626], [2.263, 7.018, 7.17], [6.892, 6.525, 16.162], [8.864, 1.062, 14.2], [3.99, 6.885, 10.958], [3.798, 2.827, 8.415], [10.419, 5.594, 7.666], [8.931, 3.667, 6.135], [3.517, 6.931, 6.167], [6.738, 9.136, 12.008], [2.305, 1.383, 10.104], [3.253, 2.689, 9.954], [0.083, 3.411, 12.204], [8.118, 9.143, 12.85], [2.628, 7.058, 8.751], [5.298, 7.05, 7.991], [6.586, 6.3, 8.584], [8.698, 9.316, 16.412], [7.691, 7.498, 8.648], [9.216, 6.226, 10.771], [1.378, 5.684, 6.987], [1.96, 0.11, 10.996], [5.695, 1.405, 11.578], [6.768, 1.324, 10.325], [0.26, 0.157, 10.816], [4.754, 1.205, 6.474], [3.985, 2.627, 6.811], [7.088, 9.243, 10.424], [2.84, 9.318, 10.45], [5.816, 10.239, 8.445], [1.142, 0.468, 6.256], [4.0, 1.096, 14.206], [9.658, 3.0, 8.696], [5.678, 10.388, 12.199], [2.437, 2.69, 6.263], [5.608, 5.099, 12.419], [10.167, 6.987, 8.442], [0.957, 7.563, 17.82], [6.057, 2.394, 12.803], [7.996, 3.914, 12.164], [7.506, 3.908, 5.349], [9.599, 8.688, 10.154], [7.092, 0.004, 9.435], [3.308, 9.922, 7.566], [9.188, 2.581, 10.164], [5.055, 7.336, 6.404], [10.089, 10.064, 9.455], [9.05, 7.267, 9.588], [6.258, 5.863, 10.094], [8.862, 1.404, 12.58], [8.673, 0.143, 8.833], [5.468, 6.378, 11.426], [1.452, 8.335, 6.662], [1.031, 9.946, 8.663], [2.75, 7.69, 10.287], [2.456, 4.02, 10.37], [5.306, 8.948, 6.18], [1.37, 7.352, 11.081], [6.093, 7.66, 12.205], [5.923, 6.235, 5.538], [10.247, 4.506, 8.848], [1.723, 9.815, 7.241], [6.281, 4.722, 6.11], [6.855, 5.044, 7.599], [4.933, 3.802, 6.182], [8.547, 2.899, 7.518], [9.44, 5.187, 6.445], [0.447, 2.175, 8.111], [0.943, 2.064, 6.542], [4.836, 10.209, 7.139], [6.593, 3.928, 12.987], [9.143, 2.813, 11.804], [7.477, 0.561, 14.814], [2.456, 2.858, 18.1], [1.014, 6.301, 24.353], [1.009, 8.743, 24.414], [9.763, 2.355, 23.992], [2.76, 6.35, 22.394], [4.509, 6.3, 24.351], [2.761, 1.102, 22.41], [2.76, 7.596, 23.983], [5.139, 2.417, 15.409], [0.771, 1.632, 16.597], [9.76, 9.075, 22.601], [0.434, 7.874, 16.316], [6.262, 2.355, 23.992], [5.27, 0.354, 16.278], [7.343, 0.419, 16.895], [2.391, 6.888, 18.162], [7.205, 4.456, 16.636], [6.257, 6.354, 22.393], [3.415, 2.308, 16.475], [1.013, 4.937, 22.876], [2.76, 3.82, 22.595], [8.011, 8.743, 24.416], [1.011, 3.499, 24.41], [10.167, 0.027, 14.475], [9.76, 7.598, 23.984], [9.262, 0.612, 18.093], [3.298, 4.536, 18.726], [8.217, 5.047, 20.634], [9.095, 5.163, 15.734], [2.351, 1.314, 19.31], [9.81, 4.437, 19.47], [4.511, 10.189, 22.892], [6.556, 9.952, 18.394], [9.763, 6.35, 22.397], [9.647, 0.803, 20.119], [8.012, 10.191, 22.894], [6.262, 3.825, 22.597], [8.012, 1.057, 24.369], [2.761, 2.352, 23.992], [1.011, 10.189, 22.893], [9.764, 3.821, 22.593], [8.014, 4.937, 22.874], [1.014, 1.056, 24.369], [4.509, 8.741, 24.412], [6.255, 9.163, 20.081], [4.512, 1.055, 24.368], [8.772, 3.834, 17.827], [3.763, 3.6, 14.128], [9.247, 2.409, 14.994], [9.943, 2.675, 20.16], [6.262, 9.079, 22.605], [8.014, 3.5, 24.407], [6.261, 1.106, 22.41], [6.26, 7.597, 23.983], [1.89, 0.052, 12.6], [10.214, 3.49, 16.321], [7.726, 7.659, 20.278], [4.51, 4.936, 22.875], [2.76, 9.075, 22.601], [4.54, 5.292, 20.813], [9.762, 1.102, 22.411], [2.24, 10.08, 15.852], [8.009, 6.302, 24.347], [0.987, 5.123, 20.638], [2.597, 9.954, 19.871], [0.674, 10.174, 20.743], [3.091, 5.931, 15.516], [4.51, 3.498, 24.408], [10.593, 10.161, 16.693], [2.716, 5.99, 20.137], [6.383, 5.98, 20.201], [6.684, 3.928, 14.587], [4.576, 6.21, 17.198], [4.443, 9.922, 20.727], [3.891, 9.762, 16.483], [8.083, 10.216, 20.743], [0.808, 5.207, 11.272], [9.955, 7.798, 20.538], [2.096, 5.526, 12.973], [0.882, 9.164, 18.352], [4.43, 8.268, 16.053], [10.107, 7.347, 13.664], [8.776, 7.269, 15.553], [1.629, 7.826, 20.433], [3.582, 9.602, 18.134], [4.449, 2.19, 10.937], [6.424, 5.232, 18.383], [2.601, 4.798, 14.42], [10.291, 8.928, 12.603], [6.75, 2.379, 16.78], [10.236, 6.715, 18.591], [5.241, 7.486, 19.412], [5.078, 4.358, 16.407], [0.8, 3.957, 17.989], [1.269, 3.836, 15.031], [2.112, 1.463, 14.518]]}, "run_times": ["melt and quench of 2 cells with the learned potential PET-MAD, 64 runs (169 atoms): 2,076 to 7,426 s each on 4 vCPUs (AMD EPYC, Intel Xeon).", "r²SCAN relaxation, 126 runs (169 atoms): 527 to 4,284 s each on 16 vCPUs (AMD EPYC, Intel Xeon).", "HSE06 single point, 4 runs (169 atoms): 1,064 to 1,341 s each on 16 vCPUs (AMD EPYC, Intel Xeon).", "r²SCAN relaxation, with no result as it passed its time limit: 21,604 s on 16 vCPUs (Intel Xeon)."]}